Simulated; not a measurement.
{"formula": "FePSe", "space_group": "P2_1/c", "property": "Seebeck coefficient against doping and temperature", "of": {"carriers": "electrons"}, "method": {"name": "Boltzmann equation at a constant relaxation time, on HSE06's bands with spin–orbit coupling, as our own script fitted them to its levels and r²SCAN's", "program": "The DFT code and BoltzTraP2 26.3.1", "known_error": "In our only tests with gaps over 1 eV in r²SCAN, on three oxides and TiCoSb, whose gaps reach 2.2 eV, it fell short of all 14 measured coefficients, typically by a third."}, "notes": ["BoltzTraP2 interpolated the bands from 437 k-points that symmetry leaves distinct, and misses further points near the edges by about 3 meV.", "Each mass is that of one parabolic band with as many electrons and the same conductivity or Seebeck coefficient.", "The values without an axis are for grains of all orientations side by side. In so low a symmetry the axes are the conductivity's principal ones, which are found anew at each doping and temperature.", "While one sign of carrier conducts, the coefficient depends on how the relaxation time changes with energy, and not on its length. The second set of values has scattering in proportion to the density of states, which in doped crystals missed measurements by more, nearly always falling short, and sometimes had the wrong sign.", "Doping only moves the Fermi level in the static crystal's bands, which is crude at 10²¹ per cm³. Phonon drag and polarons are left out, and whether the crystal can be so doped or so heated isn't calculated.", "The remaining notes are on the crystal's structure and ground state.", "A crystal with this formula and space group has been made, but this one began from another, predicted structure, and needn't have the same arrangement of atoms.", "The gap in r²SCAN is typically 20 to 30% too narrow, by our tests."], "caution": "Some of these results are doubtful; see the notes after them.", "values": {"seebeck_coefficient_microvolt_per_K": null}, "structure": {"cell": {"a": 5.763, "b": 5.688, "c": 5.766, "beta": 112.62}, "sites": [["Fe", "4e", 0.2159, 0.0103, 0.2088], ["P", "4e", 0.1481, 0.1393, 0.8312], ["Se", "4e", 0.3437, 0.6224, 0.1395]], "relaxed_in": "r²SCAN", "starting_structure": "a calculated one from the Open Quantum Materials Database"}, "ground_state": {"method": "r²SCAN", "program": "dft", "energy_above_hull_meV_per_atom": 3, "magnetic_order": "none"}, "notes_on_the_results": {"notes": ["The fit to HSE06's levels misses by more than our check allows. So the figures are only a guide, and aren't counted as this crystal's values.", "The bands are r²SCAN's, corrected by a fit to HSE06's own levels at 64 k-points. Near the edges the fit misses a point that is left out of it by about 47 meV, on average.", "The bands have a gap of 2.00 eV, against a gap of 1.20 eV in r²SCAN with spin–orbit coupling.", "Within 0.3 eV of their bottom, the conduction bands have minima at a point near k = (0.18, 0.44, 0.19) (2 valleys), at a point near k = (0.17, 0.5, 0.21) (2 valleys, 0.02 eV higher) and at a point near k = (0.06, 0, −0.32) (2 valleys, 0.05 eV higher). Here k is in the reciprocal axes of the conventional cell. Near the valence band's top the fit misses one of HSE06's own levels by 116 meV. Near the conduction band's bottom the fit misses one of HSE06's own levels by 29 meV, so a valley there may be only the fit's, and the electrons' masses and coefficients may be well off. Valleys with a barrier of under 15 meV between them count as one.", "The highest power factor is sought among the dopings of 10¹⁷ to 10²¹ per cm³ that give the coefficient the carriers' own sign, and leave the Fermi level within 0.5 eV of the gap. At 300, 600 and 900 K it is still rising at one of those limits."]}, "run_times": {"this_property": ["r²SCAN+SOC single point with band energies, 9 runs (12 atoms, 48 k-points): from 18 s (bands at 10 k-points) to 49 s (bands at 100 k-points) on 16 vCPUs (Intel Xeon), summing to 5.2 min.", "Gaussian-process model of a hybrid's correction to the bands, 5 runs: 3 to 5 s each on 4 vCPUs (AMD EPYC), summing to 20 s.", "HSE06+SOC single point with band energies, 5 runs (12 atoms, 3×3×3 k-mesh, light settings): from 1.8 min (bands at 9 k-points) to 4.2 min (bands at 12 k-points) on 16 vCPUs (Intel Xeon), summing to 14 min.", "BoltzTraP2, band interpolation and Boltzmann transport (12 atoms, 16 bands, 437 irreducible k-points): 11 s on 4 vCPUs (AMD EPYC).", "BoltzTraP2, band interpolation and search for valleys (12 atoms, 16 bands, 437 irreducible k-points): 6 s on 4 vCPUs (AMD EPYC).", "Together these used 5.2 vCPU-hours."]}}